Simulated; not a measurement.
{"formula": "Os2O3F7", "space_group": "P2_1/c", "property": "Bader charges", "method": {"name": "r²SCAN+rVV10, with Bader's analysis of the density", "program": "our DFT code", "known_error": "In our tests on over 100 crystals, our DFT code's and VASP's mean charges of an element differed by 0.01 e in the median, and by about 0.3 e at most, in perchlorates, where our DFT code's match a calculation with all the electrons."}, "notes": ["Sites are numbered by element in the order of the structure's list, and are given only where an element's atoms differ by 0.05 e or more.", "A Bader charge is not an oxidation state: in a salt it's usually smaller, and in an alloy it also counts how the atoms share the space.", "Our own script averages the atoms' charges, and gives any maximum of the density on a bond between two like atoms of a non-metal or metalloid to those atoms.", "The values leave out spin–orbit coupling.", "The remaining notes are on the crystal's structure and ground state.", "Without a U, the gap in r²SCAN+rVV10 of a compound with moments on an open d shell can be several times too narrow.", "With spin–orbit coupling a gap in r²SCAN+rVV10 is usually too narrow, so it needn't be nearer the real one than the gap without.", "The magnetic orders were compared without spin–orbit coupling, which is strong on Os, and can change which is lowest.", "r²SCAN+rVV10 can choose the wrong magnetic order, or give one to a crystal that really has none."], "caution": "The crystal's structure or ground state is in some doubt; see the notes after the results.", "structure": {"cell": {"a": 5.348, "b": 9.771, "c": 12.049, "beta": 99.06}, "sites": [["Os", "4e", 0.0048, 0.2475, 0.0001], ["Os", "4e", 0.3542, 0.509, 0.2216], ["O", "4e", 0.4047, 0.0771, 0.8434], ["O", "4e", 0.4561, 0.5708, 0.8566], ["O", "4e", 0.4975, 0.6601, 0.2514], ["F", "4e", 0.023, 0.563, 0.2299], ["F", "4e", 0.0941, 0.6678, 0.6394], ["F", "4e", 0.0959, 0.1596, 0.6452], ["F", "4e", 0.1996, 0.5911, 0.053], ["F", "4e", 0.1946, 0.0972, 0.0543], ["F", "4e", 0.2765, 0.6752, 0.4463], ["F", "4e", 0.2833, 0.1722, 0.4501]], "relaxed_in": "r²SCAN+rVV10", "starting_structure": "a measured one from the Crystallography Open Database"}, "values": {"mean_charges_e": {"Os": 2.86, "O": -0.56, "F": -0.58}, "charges_of_unlike_sites_e": {"Os1": 2.75, "Os2": 2.97, "F1": -0.55, "F2": -0.55, "F3": -0.64, "F4": -0.65, "F5": -0.53, "F6": -0.57, "F7": -0.56}, "mean_basin_volumes_Å3": {"Os": 10.0, "O": 14.1, "F": 13.3}}, "ground_state": {"method": "r²SCAN+rVV10", "program": "our DFT code", "energy_above_hull_meV_per_atom": 7, "magnetic_order": "ferrimagnetic", "kind_of_order_is_decided_in_this_method": false}, "notes_on_the_results": {"notes": ["The remaining notes are on the crystal's structure and ground state.", "The magnetic order is undecided, since the lowest states are too close to rank with confidence.", "The gap depends on the order: in r²SCAN+rVV10 and on the same k-points, another state, with opposed spins and no net moment, has a gap that is 0.11 eV wider.", "The ground state's band edges weren't searched for again with spin–orbit coupling, so its gap with that may be too wide."]}, "run_times": {"this_property": ["Our DFT code, r²SCAN+rVV10 single point with Bader charges (48 atoms, 72 k-points, spin-polarised): 4.8 min on 16 vCPUs (Intel Xeon)."]}}